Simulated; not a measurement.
{"formula": "Li(NH3)B3H8", "space_group": "Cc", "property": "infrared spectrum", "method": {"name": "r²SCAN+rVV10, from the harmonic vibrations at Γ and the Born charges, with the response to a field in r²SCAN", "program": "dft", "known_error": "In our tests of r²SCAN on 200 measured infrared and Raman lines of 41 crystals, half of the frequencies were within 1.6% and nine in ten within 7%, soft ones worst, but no intensity was compared with a measurement."}, "notes": ["By symmetry, the optical modes are 46A′ + 47A″, seen in both Raman and infrared spectra.", "Only a few kinds of bond are examined in naming a mode's motion, so it may also stretch others.", "The lines are at their harmonic, transverse frequencies. Stability away from Γ wasn't calculated. Intensities are areas, averaged over directions and for a mole of the formula as it's written. A relative one has the largest as 100. Brackets give the direction of the field that is absorbed. Only the main shares of the kinetic energy are given.", "Harmonic stretches of bonds to H lie several per cent above the real ones.", "The remaining notes are on the crystal's structure and ground state.", "The gap in r²SCAN+rVV10 is typically 20 to 30% too narrow, by our tests."], "caution": "Some of these results are doubtful; see the notes after them.", "structure": {"cell": {"a": 8.288, "b": 8.709, "c": 7.927, "beta": 109.76}, "sites": [["Li", "4a", 0, 0.1104, 0], ["B", "4a", 0.0521, 0.2383, 0.6235], ["B", "4a", 0.1317, 0.0704, 0.7589], ["B", "4a", 0.4072, 0.4011, 0.1602], ["N", "4a", 0.477, 0.1698, 0.5581], ["H", "4a", 0.065, 0.2408, 0.4767], ["H", "4a", 0.067, 0.3591, 0.6999], ["H", "4a", -0.0022, 0.3496, 0.1901], ["H", "4a", 0.1864, 0.0414, 0.2055], ["H", "4a", 0.1858, 0.0771, 0.9204], ["H", "4a", 0.2177, 0.1772, 0.7226], ["H", "4a", 0.332, 0.5063, 0.5473], ["H", "4a", 0.3339, 0.382, 0.2667], ["H", "4a", 0.3604, 0.1234, 0.4909], ["H", "4a", 0.3703, 0.2771, 0.0727], ["H", "4a", 0.5637, 0.1026, 0.528]], "relaxed_in": "r²SCAN+rVV10", "starting_structure": "a measured one from the Crystallography Open Database"}, "values": {"infrared_active_lines": 93, "strongest_line_cm-1": 2497, "its_intensity_km_per_mol": 622, "total_intensity_km_per_mol": 3344, "highest_polar_longitudinal_frequency_cm-1": 3555, "lines": [{"frequency_cm-1": 51, "symmetry": "A′ (⊥ b)", "relative_intensity": 0, "raman_active": true, "kinetic_energy": "B 58%, H 31%"}, {"frequency_cm-1": 51, "symmetry": "A″ (∥ b)", "relative_intensity": 0, "raman_active": true, "kinetic_energy": "B 55%, H 30%"}, {"frequency_cm-1": 84, "symmetry": "A″ (∥ b)", "relative_intensity": 0, "raman_active": true, "kinetic_energy": "H 38%, B 35%, N 24%"}, {"frequency_cm-1": 87, "symmetry": "A′ (⊥ b)", "relative_intensity": 0, "raman_active": true, "kinetic_energy": "B 45%, H 30%"}, {"frequency_cm-1": 100, "symmetry": "A″ (∥ b)", "relative_intensity": 0, "raman_active": true, "kinetic_energy": "N 40%, H 32%, B 28%"}, {"frequency_cm-1": 109, "symmetry": "A′ (⊥ b)", "relative_intensity": 2, "raman_active": true, "kinetic_energy": "N 46%, H 30%, B 22%", "motion": "shifts NH₃ groups"}, {"frequency_cm-1": 119, "symmetry": "A″ (∥ b)", "relative_intensity": 0, "raman_active": true, "kinetic_energy": "N 45%, H 22%, B 22%"}, {"frequency_cm-1": 135, "symmetry": "A′ (⊥ b)", "relative_intensity": 0, "raman_active": true, "kinetic_energy": "H 41%, N 25%, B 18%"}, {"frequency_cm-1": 143, "symmetry": "A″ (∥ b)", "relative_intensity": 2, "raman_active": true, "kinetic_energy": "N 38%, H 26%, B 24%"}, {"frequency_cm-1": 148, "symmetry": "A″ (∥ b)", "relative_intensity": 1, "raman_active": true, "kinetic_energy": "H 41%, Li 29%, B 21%"}, {"frequency_cm-1": 148, "symmetry": "A′ (⊥ b)", "relative_intensity": 0, "raman_active": true, "kinetic_energy": "B 45%, H 23%, N 19%"}, {"frequency_cm-1": 149, "symmetry": "A″ (∥ b)", "relative_intensity": 0, "raman_active": true, "kinetic_energy": "H 86%", "motion": "turns NH₃ groups"}, {"frequency_cm-1": 156, "symmetry": "A′ (⊥ b)", "relative_intensity": 0, "raman_active": true, "kinetic_energy": "H 81%", "motion": "turns NH₃ groups"}, {"frequency_cm-1": 162, "symmetry": "A′ (⊥ b)", "relative_intensity": 3, "raman_active": true, "kinetic_energy": "N 43%, H 34%, B 16%", "motion": "shifts NH₃ groups"}, {"frequency_cm-1": 219, "symmetry": "A″ (∥ b)", "relative_intensity": 0, "raman_active": true, "kinetic_energy": "B 71%, H 25%"}, {"frequency_cm-1": 235, "symmetry": "A″ (∥ b)", "relative_intensity": 1, "raman_active": true, "kinetic_energy": "B 56%, H 28%"}, {"frequency_cm-1": 296, "symmetry": "A″ (∥ b)", "relative_intensity": 0, "raman_active": true, "kinetic_energy": "H 82%", "motion": "bends B₃H₈ groups"}, {"frequency_cm-1": 299, "symmetry": "A″ (∥ b)", "relative_intensity": 3, "raman_active": true, "kinetic_energy": "Li 66%, H 24%"}, {"frequency_cm-1": 300, "symmetry": "A′ (⊥ b)", "relative_intensity": 9, "raman_active": true, "kinetic_energy": "H 39%, Li 34%, B 26%"}, {"frequency_cm-1": 317, "symmetry": "A′ (⊥ b)", "relative_intensity": 2, "raman_active": true, "kinetic_energy": "H 80%", "motion": "bends B₃H₈ groups"}, {"frequency_cm-1": 323, "symmetry": "A′ (⊥ b)", "relative_intensity": 3, "raman_active": true, "kinetic_energy": "B 48%, H 32%, Li 19%"}, {"frequency_cm-1": 337, "symmetry": "A′ (⊥ b)", "relative_intensity": 2, "raman_active": true, "kinetic_energy": "Li 41%, B 29%, H 28%"}, {"frequency_cm-1": 370, "symmetry": "A″ (∥ b)", "relative_intensity": 1, "raman_active": true, "kinetic_energy": "H 97%", "motion": "bends B₃H₈ groups"}, {"frequency_cm-1": 382, "symmetry": "A′ (⊥ b)", "relative_intensity": 6, "raman_active": true, "kinetic_energy": "H 96%", "motion": "bends B₃H₈ groups"}, {"frequency_cm-1": 408, "symmetry": "A″ (∥ b)", "relative_intensity": 0, "raman_active": true, "kinetic_energy": "B 39%, H 37%, Li 22%"}, {"frequency_cm-1": 464, "symmetry": "A′ (⊥ b)", "relative_intensity": 35, "raman_active": true, "kinetic_energy": "H 69%, Li 17%", "motion": "turns NH₃ groups"}, {"frequency_cm-1": 482, "symmetry": "A′ (⊥ b)", "relative_intensity": 27, "raman_active": true, "kinetic_energy": "H 68%, Li 20%", "motion": "turns NH₃ groups"}, {"frequency_cm-1": 483, "symmetry": "A″ (∥ b)", "relative_intensity": 3, "raman_active": true, "kinetic_energy": "H 61%, Li 25%", "motion": "turns NH₃ groups"}, {"frequency_cm-1": 501, "symmetry": "A″ (∥ b)", "relative_intensity": 2, "raman_active": true, "kinetic_energy": "H 49%, Li 35%"}, {"frequency_cm-1": 504, "symmetry": "A″ (∥ b)", "relative_intensity": 12, "raman_active": true, "kinetic_energy": "Li 56%, H 26%, N 16%"}, {"frequency_cm-1": 506, "symmetry": "A′ (⊥ b)", "relative_intensity": 0, "raman_active": true, "kinetic_energy": "Li 73%, N 19%"}, {"frequency_cm-1": 549, "symmetry": "A′ (⊥ b)", "relative_intensity": 0, "raman_active": true, "kinetic_energy": "B 81%, H 18%", "motion": "stretches B–B"}, {"frequency_cm-1": 555, "symmetry": "A″ (∥ b)", "relative_intensity": 0, "raman_active": true, "kinetic_energy": "B 78%, H 17%", "motion": "stretches B–B"}, {"frequency_cm-1": 683, "symmetry": "A′ (⊥ b)", "relative_intensity": 10, "raman_active": true, "kinetic_energy": "B 75%, H 25%", "motion": "stretches B–B"}, {"frequency_cm-1": 689, "symmetry": "A″ (∥ b)", "relative_intensity": 0, "raman_active": true, "kinetic_energy": "B 76%, H 24%", "motion": "stretches B–B"}, {"frequency_cm-1": 761, "symmetry": "A′ (⊥ b)", "relative_intensity": 0, "raman_active": true, "kinetic_energy": "H 66%, B 34%", "motion": "bends B₃H₈ groups"}, {"frequency_cm-1": 763, "symmetry": "A″ (∥ b)", "relative_intensity": 2, "raman_active": true, "kinetic_energy": "H 62%, B 36%", "motion": "bends B₃H₈ groups"}, {"frequency_cm-1": 818, "symmetry": "A′ (⊥ b)", "relative_intensity": 3, "raman_active": true, "kinetic_energy": "H 80%, B 19%", "motion": "bends B₃H₈ groups"}, {"frequency_cm-1": 818, "symmetry": "A″ (∥ b)", "relative_intensity": 2, "raman_active": true, "kinetic_energy": "H 74%, B 25%", "motion": "bends B₃H₈ groups"}, {"frequency_cm-1": 828, "symmetry": "A′ (⊥ b)", "relative_intensity": 3, "raman_active": true, "kinetic_energy": "B 53%, H 47%"}, {"frequency_cm-1": 836, "symmetry": "A″ (∥ b)", "relative_intensity": 1, "raman_active": true, "kinetic_energy": "H 57%, B 42%"}, {"frequency_cm-1": 876, "symmetry": "A″ (∥ b)", "relative_intensity": 0, "raman_active": true, "kinetic_energy": "H 76%, B 24%", "motion": "bends B₃H₈ groups"}, {"frequency_cm-1": 879, "symmetry": "A′ (⊥ b)", "relative_intensity": 0, "raman_active": true, "kinetic_energy": "H 76%, B 24%", "motion": "bends B₃H₈ groups"}, {"frequency_cm-1": 885, "symmetry": "A″ (∥ b)", "relative_intensity": 0, "raman_active": true, "kinetic_energy": "H 60%, B 40%", "motion": "bends B₃H₈ groups"}, {"frequency_cm-1": 886, "symmetry": "A′ (⊥ b)", "relative_intensity": 4, "raman_active": true, "kinetic_energy": "H 62%, B 38%", "motion": "bends B₃H₈ groups"}, {"frequency_cm-1": 888, "symmetry": "A″ (∥ b)", "relative_intensity": 0, "raman_active": true, "kinetic_energy": "H 67%, B 33%", "motion": "bends B₃H₈ groups"}, {"frequency_cm-1": 888, "symmetry": "A′ (⊥ b)", "relative_intensity": 4, "raman_active": true, "kinetic_energy": "H 64%, B 36%", "motion": "bends B₃H₈ groups"}, {"frequency_cm-1": 1006, "symmetry": "A′ (⊥ b)", "relative_intensity": 2, "raman_active": true, "kinetic_energy": "H 96%", "motion": "bends B₃H₈ groups"}, {"frequency_cm-1": 1009, "symmetry": "A″ (∥ b)", "relative_intensity": 0, "raman_active": true, "kinetic_energy": "H 95%", "motion": "bends B₃H₈ groups"}, {"frequency_cm-1": 1026, "symmetry": "A′ (⊥ b)", "relative_intensity": 8, "raman_active": true, "kinetic_energy": "H 90%", "motion": "bends B₃H₈ groups"}, {"frequency_cm-1": 1027, "symmetry": "A″ (∥ b)", "relative_intensity": 0, "raman_active": true, "kinetic_energy": "H 87%", "motion": "bends B₃H₈ groups"}, {"frequency_cm-1": 1034, "symmetry": "A″ (∥ b)", "relative_intensity": 1, "raman_active": true, "kinetic_energy": "H 96%", "motion": "bends B₃H₈ groups"}, {"frequency_cm-1": 1035, "symmetry": "A′ (⊥ b)", "relative_intensity": 5, "raman_active": true, "kinetic_energy": "H 92%", "motion": "bends B₃H₈ groups"}, {"frequency_cm-1": 1152, "symmetry": "A′ (⊥ b)", "relative_intensity": 2, "raman_active": true, "kinetic_energy": "H 90%", "motion": "bends B₃H₈ groups"}, {"frequency_cm-1": 1154, "symmetry": "A″ (∥ b)", "relative_intensity": 6, "raman_active": true, "kinetic_energy": "H 91%", "motion": "bends B₃H₈ groups"}, {"frequency_cm-1": 1155, "symmetry": "A″ (∥ b)", "relative_intensity": 0, "raman_active": true, "kinetic_energy": "H 98%", "motion": "bends B₃H₈ groups"}, {"frequency_cm-1": 1157, "symmetry": "A′ (⊥ b)", "relative_intensity": 0, "raman_active": true, "kinetic_energy": "H 99%", "motion": "bends B₃H₈ groups"}, {"frequency_cm-1": 1210, "symmetry": "A′ (⊥ b)", "relative_intensity": 3, "raman_active": true, "kinetic_energy": "H 85%, N 15%", "motion": "bends NH₃ groups"}, {"frequency_cm-1": 1211, "symmetry": "A″ (∥ b)", "relative_intensity": 42, "raman_active": true, "kinetic_energy": "H 85%, N 15%", "motion": "bends NH₃ groups"}, {"frequency_cm-1": 1262, "symmetry": "A″ (∥ b)", "relative_intensity": 1, "raman_active": true, "kinetic_energy": "H 95%", "motion": "bends B₃H₈ groups"}, {"frequency_cm-1": 1270, "symmetry": "A′ (⊥ b)", "relative_intensity": 2, "raman_active": true, "kinetic_energy": "H 90%", "motion": "bends B₃H₈ groups"}, {"frequency_cm-1": 1272, "symmetry": "A″ (∥ b)", "relative_intensity": 2, "raman_active": true, "kinetic_energy": "H 90%", "motion": "bends B₃H₈ groups"}, {"frequency_cm-1": 1272, "symmetry": "A′ (⊥ b)", "relative_intensity": 6, "raman_active": true, "kinetic_energy": "H 93%", "motion": "bends B₃H₈ groups"}, {"frequency_cm-1": 1378, "symmetry": "A″ (∥ b)", "relative_intensity": 0, "raman_active": true, "kinetic_energy": "H 96%", "motion": "stretches B–H antisymmetrically"}, {"frequency_cm-1": 1384, "symmetry": "A′ (⊥ b)", "relative_intensity": 16, "raman_active": true, "kinetic_energy": "H 95%", "motion": "stretches B–H antisymmetrically"}, {"frequency_cm-1": 1471, "symmetry": "A′ (⊥ b)", "relative_intensity": 0, "raman_active": true, "kinetic_energy": "H 97%", "motion": "stretches B–H"}, {"frequency_cm-1": 1471, "symmetry": "A″ (∥ b)", "relative_intensity": 0, "raman_active": true, "kinetic_energy": "H 97%", "motion": "stretches B–H"}, {"frequency_cm-1": 1643, "symmetry": "A′ (⊥ b)", "relative_intensity": 5, "raman_active": true, "kinetic_energy": "H 95%", "motion": "bends NH₃ groups"}, {"frequency_cm-1": 1648, "symmetry": "A″ (∥ b)", "relative_intensity": 1, "raman_active": true, "kinetic_energy": "H 95%", "motion": "bends NH₃ groups"}, {"frequency_cm-1": 1650, "symmetry": "A′ (⊥ b)", "relative_intensity": 15, "raman_active": true, "kinetic_energy": "H 95%", "motion": "bends NH₃ groups"}, {"frequency_cm-1": 1653, "symmetry": "A″ (∥ b)", "relative_intensity": 0, "raman_active": true, "kinetic_energy": "H 95%", "motion": "bends NH₃ groups"}, {"frequency_cm-1": 2215, "symmetry": "A″ (∥ b)", "relative_intensity": 0, "raman_active": true, "kinetic_energy": "H 94%", "motion": "stretches B–H"}, {"frequency_cm-1": 2216, "symmetry": "A′ (⊥ b)", "relative_intensity": 0, "raman_active": true, "kinetic_energy": "H 94%", "motion": "stretches B–H"}, {"frequency_cm-1": 2224, "symmetry": "A′ (⊥ b)", "relative_intensity": 5, "raman_active": true, "kinetic_energy": "H 94%", "motion": "stretches B–H"}, {"frequency_cm-1": 2225, "symmetry": "A″ (∥ b)", "relative_intensity": 9, "raman_active": true, "kinetic_energy": "H 94%", "motion": "stretches B–H"}, {"frequency_cm-1": 2461, "symmetry": "A″ (∥ b)", "relative_intensity": 4, "raman_active": true, "kinetic_energy": "H 95%", "motion": "stretches B–H symmetrically"}, {"frequency_cm-1": 2468, "symmetry": "A′ (⊥ b)", "relative_intensity": 15, "raman_active": true, "kinetic_energy": "H 93%", "motion": "stretches B–H"}, {"frequency_cm-1": 2468, "symmetry": "A″ (∥ b)", "relative_intensity": 44, "raman_active": true, "kinetic_energy": "H 95%", "motion": "stretches B–H symmetrically"}, {"frequency_cm-1": 2477, "symmetry": "A′ (⊥ b)", "relative_intensity": 5, "raman_active": true, "kinetic_energy": "H 94%", "motion": "stretches B–H"}, {"frequency_cm-1": 2497, "symmetry": "A′ (⊥ b)", "relative_intensity": 100, "raman_active": true, "kinetic_energy": "H 91%", "motion": "stretches B–H"}, {"frequency_cm-1": 2501, "symmetry": "A′ (⊥ b)", "relative_intensity": 9, "raman_active": true, "kinetic_energy": "H 91%", "motion": "stretches B–H"}, {"frequency_cm-1": 2506, "symmetry": "A′ (⊥ b)", "relative_intensity": 0, "raman_active": true, "kinetic_energy": "H 93%", "motion": "stretches B–H"}, {"frequency_cm-1": 2507, "symmetry": "A″ (∥ b)", "relative_intensity": 1, "raman_active": true, "kinetic_energy": "H 95%", "motion": "stretches B–H symmetrically"}, {"frequency_cm-1": 2518, "symmetry": "A″ (∥ b)", "relative_intensity": 0, "raman_active": true, "kinetic_energy": "H 90%", "motion": "stretches B–H antisymmetrically"}, {"frequency_cm-1": 2527, "symmetry": "A″ (∥ b)", "relative_intensity": 7, "raman_active": true, "kinetic_energy": "H 90%", "motion": "stretches B–H antisymmetrically"}, {"frequency_cm-1": 2575, "symmetry": "A′ (⊥ b)", "relative_intensity": 24, "raman_active": true, "kinetic_energy": "H 89%", "motion": "stretches B–H antisymmetrically"}, {"frequency_cm-1": 2577, "symmetry": "A″ (∥ b)", "relative_intensity": 18, "raman_active": true, "kinetic_energy": "H 89%", "motion": "stretches B–H antisymmetrically"}, {"frequency_cm-1": 3448, "symmetry": "A′ (⊥ b)", "relative_intensity": 0, "raman_active": true, "kinetic_energy": "H 98%", "motion": "stretches N–H symmetrically"}, {"frequency_cm-1": 3449, "symmetry": "A″ (∥ b)", "relative_intensity": 1, "raman_active": true, "kinetic_energy": "H 98%", "motion": "stretches N–H symmetrically"}, {"frequency_cm-1": 3552, "symmetry": "A′ (⊥ b)", "relative_intensity": 18, "raman_active": true, "kinetic_energy": "H 92%", "motion": "stretches N–H antisymmetrically"}, {"frequency_cm-1": 3552, "symmetry": "A″ (∥ b)", "relative_intensity": 0, "raman_active": true, "kinetic_energy": "H 92%", "motion": "stretches N–H antisymmetrically"}, {"frequency_cm-1": 3553, "symmetry": "A′ (⊥ b)", "relative_intensity": 9, "raman_active": true, "kinetic_energy": "H 92%", "motion": "stretches N–H antisymmetrically"}, {"frequency_cm-1": 3554, "symmetry": "A″ (∥ b)", "relative_intensity": 2, "raman_active": true, "kinetic_energy": "H 92%", "motion": "stretches N–H antisymmetrically"}]}, "ground_state": {"method": "r²SCAN+rVV10", "program": "dft", "energy_above_hull_meV_per_atom": 78, "magnetic_order": "none"}, "notes_on_the_results": {"notes": ["The Born charges, as means over directions and each element's atoms, are 0.92 for Li, 0.24 for B, −0.72 for N and −0.08 for H. A line's dipole needn't follow from the mean Born charges, since their principal values run from 0.66 to 1.25 for Li, from −0.30 to 0.86 for B and from −0.53 to 0.43 for H.", "The polar mode at 51 cm⁻¹ is so soft that a small error in the forces would move it far.", "The lowest vibration at Γ, at 51 cm⁻¹, is too near zero to tell whether the crystal would distort.", "The remaining notes are on the crystal's structure and ground state.", "Its volume ends 11% smaller than in the measured structure from which it began. The calculation leaves out thermal and zero-point expansion."]}, "run_times": {"this_property": ["r²SCAN+rVV10 finite-difference Γ-point phonons with their ground state (32 atoms, 45 k-points): 2.5 min on 16 vCPUs (AMD EPYC).", "r²SCAN DFPT permittivity and Born charges with their ground state (32 atoms, 45 k-points, further k-points of its own for the field's response): 11 s on 16 vCPUs (AMD EPYC).", "Together these used 42 vCPU-minutes."]}}